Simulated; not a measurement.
{"formula": "SnO2", "space_group": "Pbcn", "property": "point defect", "of": {"defect": "interstitial O"}, "method": {"name": "HSE06 supercell at one k-point, with the atoms held where r²SCAN left them after a search in PBEsol, and corrected for its size", "program": "VASP 6.6.1, with our DFT code for the band gap and the permittivities, and pydefect 0.10.1 for the correction"}, "notes": ["Charges from +4 to −2 were calculated, in a supercell of 96 atoms whose images lie 11.1 Å apart. There, at one mean-value k-point, away from Γ, VASP relaxed 27 defect structures with PBEsol, and then, with r²SCAN, the best at each charge that the defect held. A relaxation stops, often at its first step in the second functional, once it is predicted to gain under 4 meV more in the first or 8 meV in the second, and that gain is counted. One that runs out of steps may have up to 50 meV left. The size correction (after Kumagai and Oba) uses a static permittivity of 11.4 to 12.0 by axis.", "VASP then ran HSE06 on six of the defect's structures and on the perfect cell, with the atoms held. Those are the states that were stable in r²SCAN or might become so, and the hybrid hasn't tested any other charge. The valence-band top is the perfect cell's highest level, moved by r²SCAN's step from its k-point to the true top, and the gap of 3.1 eV is HSE06's by our DFT code. These values leave out spin–orbit coupling, which hardly changes the ground state's gap.", "Each charge's spin was chosen at a k-point that splits degenerate levels, and in PBEsol unless another came close there, so a higher one may be the true one. Only the nearest neighbours are listed, so longer bonds may be left out.", "The remaining notes are on the crystal's structure and ground state.", "The gap of an oxide of Zn, Cd, In or tetravalent Sn in r²SCAN is often half the real one."], "caution": "Some of these results are doubtful; see the notes after them.", "values": {"host_band_gap_eV": 3.13, "stable_charges": [2, 1, 0], "transition_levels": [{"charges": "+2/+1", "above_valence_band_eV": 1.25, "below_conduction_band_eV": 1.88}, {"charges": "+1/0", "above_valence_band_eV": 1.3, "below_conduction_band_eV": 1.84}]}, "structure": {"cell": {"a": 4.731, "b": 5.745, "c": 5.239}, "sites": [["Sn", "4c", 0, 0.1651, 0.25], ["O", "8d", 0.2298, 0.1077, 0.5789]], "relaxed_in": "r²SCAN", "starting_structure": "a calculated one from the Open Quantum Materials Database"}, "ground_state": {"method": "r²SCAN", "program": "our DFT code", "energy_above_hull_meV_per_atom": 17, "magnetic_order": "none"}, "notes_on_the_results": {"notes": ["As the Fermi level rises through the gap, the defect's charge goes from +2 to +1, then 0. (+2/+1) lies 1.25 eV above the valence-band top and 1.88 eV below the conduction-band bottom. (+1/0) lies 1.30 eV above the valence-band top and 1.84 eV below the conduction-band bottom. No negative state was found to be stable in the gap.", "Counting from the valence-band top, the study from r²SCAN's energies, in the same gap, has (+2/+1) at 0.97 eV; (+1/0) at 1.42 eV.", "At a charge of 0, it has 1 O at 1.58 Å. At a charge of +1, with one unpaired electron and 53% of the atoms' spin on one O, it has 1 O at 1.45 Å. At a charge of +2, it has 2 O at 1.47 to 1.50 Å.", "At a charge of 0, HSE06 leaves a force of 1.6 eV/Å, net of any in the perfect cell, on an atom, so that state might gain up to some tenths of an eV by relaxing.", "The charge +1 is stable by only 0.03 eV, which is within this method's error, so it may not be stable at all. HSE06 often makes so wide a gap too narrow, by a few tenths of an eV or, in the widest, by over 2 eV, so levels may lie further from one edge or both than is given, and one just inside the true gap may be missed.", "The remaining notes are on the crystal's structure and ground state.", "The crystal lies 17 meV per atom above another structure of this formula, one from the Materials Project in space group P4_2/mnm."], "on_the_method": {"known_error": "This sort of defect wasn't checked systematically, but donors' levels deeper than 0.1 eV were 0.3 eV from measured ones on average, and anion vacancies' 0.5 eV."}}, "run_times": {"this_property": ["Our DFT code, r²SCAN single point (12 atoms, 72 k-points): 7 s on 4 vCPUs (Intel Xeon Platinum 8488C).", "Our DFT code, HSE06 single point with band energies (12 atoms, 64 k-points, bands at 2 k-points): 21 s on 16 vCPUs (Intel Xeon 6975P-C).", "Our DFT code, r²SCAN single point with band energies (12 atoms, 128 k-points, bands at 4 k-points): 5 s on 4 vCPUs (AMD EPYC).", "Our DFT code, r²SCAN DFPT Γ-point phonons, permittivity and Born charges with their ground state (12 atoms, 120 k-points, further k-points of its own for the field's response): 2.6 min on 4 vCPUs (Intel Xeon 6975P-C).", "pydefect, finite-size charge corrections, 32 runs: 2 to 4 s each on 4 vCPUs (Intel Xeon), summing to 73 s.", "Its runs, timed or not, include those on the perfect crystal, and the semilocal search for the defect's structures."]}}